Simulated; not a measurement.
{"title": "On fluorinated anatase TiO₂(101), with 10.3 F per nm², one Ti atom takes 4 acac in exchange for the surface's halide", "sort": "ligand exchange", "process": "A model of a step in thermal atomic layer etching. Materials and reagents are varied systematically, so this pair needn't be a known or workable etch.", "surface": "fluorinated anatase TiO₂(101), with 10.3 F per nm². The reacting atom is one of the top Ti atoms, chosen for its bonds to F. It starts with 4 O and 2 F as neighbours, of which 1 F is terminal.", "notation": "Each energy is that of its equation's right side less the left, so it's negative where energy is released. What isn't in square brackets is a gas. acac is acetylacetonate.", "series": [{"series": "On fluorides and fluorinated surfaces, a metal atom takes 4 acac in exchange for the surface's halide", "what_changes": "the surface", "here": "fluorinated anatase TiO₂(101), with 10.3 F per nm²"}, {"series": "On fluorinated anatase TiO₂(101), with 10.3 F per nm², one Ti atom takes 4 of an anionic ligand in exchange for the surface's halide", "what_changes": "the ligand", "here": "acac"}, {"series": "On fluorinated anatase TiO₂(101), with 10.3 F per nm², one Ti atom takes one acac after another", "what_changes": "their number", "here": 4}, {"series": "On fluorides and fluorinated surfaces, a metal atom takes as many acac as its valence", "what_changes": "the surface", "here": "fluorinated anatase TiO₂(101), with 10.3 F per nm²"}], "method": {"slab": "The slab was cut from the bulk crystal, with 4 corrugated layers, of which the lowest is held. Some of the top layer's O were each exchanged for two F, at places that were sought with the learned potential PET-MAD and ranked in r²SCAN+rVV10. Its back has the same ending, which is held too. For this record DFT relaxed all but the 42 held atoms of the slab's 156 (Ti₄₈O₈₄F₂₄), in a periodic cell of 11.33 by 10.25 Å at 90° (1.16 nm²) that is 35 Å high.", "dft": "Plane-wave PAW DFT in our DFT code, with a cutoff of 570 eV (around which the plane waves fade out), a 2×2 mesh of k-points shifted from Γ by 0.5 and 0.5 of a step, Gaussian smearing of 0.02 eV and a dipole correction. Each gas is one molecule in a box, at the same cutoff. Structures were converged on r²SCAN+rVV10's own forces, to 0.03 eV/Å unless a doubt says otherwise, by our optimiser, in which a learned potential only chooses the next point. Each energy is then a single point with a search for lower electronic states, magnetic ones included. The values in HSE06-D3(BJ), rev-vdW-DF2, RPBE and ωB97M-V are such single points on r²SCAN+rVV10's structures, and not those methods' own minima or saddles. RPBE has no dispersion term, so can put a state that dispersion binds, as it does a large adsorbed molecule, far too high.", "search": "Each changed surface was searched with the potential PET-MAD-S 1.6, learned from r²SCAN without spin, with D3(BJ) added, in 432 to 624 relaxations from random starts, short hot dynamics, ligands placed anew and hops of anions. Only forms in which every ligand is whole and bonded to the reacting atom, and no other metal atom has moved by over 1.6 Å, were counted. Those counts include a deeper search, from new starts and with more moves of anions, for the surface with 3 acac on its Ti atom and 3 F fewer, the surface with 4 acac on its Ti atom and 4 F fewer and the surface without its Ti atom and 4 F. The vacancy was also searched without the limit on moves, which found nothing over 0.1 eV below the given form. More starts were then made from these states' forms and their relatives' (with other ligands, or more or fewer, on this slab or a like one), and most were first relaxed and ranked with a second learned potential. Such a start led DFT to the given form of [the surface with 3 acac on its Ti atom and 3 F fewer], [the surface with 4 acac on its Ti atom and 4 F fewer] and [the surface without its Ti atom and 4 F]. This record's counts and times leave out that ranking, and the starts that weren't kept. Molecules' shapes and spins were searched with the learned potential OrbMol-v2. DFT relaxed the lowest one or few of each, and its own lowest is given. A lower form may exist."}, "known_errors": ["This sort missed our check against the temperatures at which chlorosilanes and TiCl₄ begin to etch fluoride powders, which tests only an order. Over 17 cases, the energy of an atom's whole removal from one flat face in r²SCAN+rVV10 put 28 of 38 like pairs (74%) in the measured order, where the mark was 75% and chance gives 50%. Those cases rest on seven slabs, and no other ligand or sort of surface was tested.", "A search with twice the effort and another seed led DFT to a form of one of the changed surfaces over 0.1 eV lower in 11 of 46 repeated cases (by up to 1.33 eV). Those repeats were made without any deeper search. On halides, slabs with 1.5 to 2.1 times the atoms changed 12 cases' energies by 0.076 eV on average (2.1% of their mean size), and by at most 0.22. VASP, on the same structures and where it found the same total moments, changed 26 cases' energies by 0.035 eV on average (1.3% of their mean size), and by at most 0.18. A finer k-mesh changed 24 cases' energies by 0.007 eV on average (0.2% of their mean size), and by at most 0.08.", "With two or more ligands on the atom, one search alone can miss a far lower form. ", "Molecules and crystals passed our check of the changes between like cases, against measured or tabulated enthalpies, which include the vibrations that these energies lack. r²SCAN+rVV10's mean errors, with their shares of the enthalpies' mean size, were 0.17 eV (5%) for 19 sublimations of halides, 0.10 eV (9%) for 13 gaseous dimers and adducts, 0.31 eV (33%) for 9 gas reactions that each exchange two to four F for Cl (half of it from InF₃ alone) and 0.33 eV (35%) for 4 reactions that form gaseous acetylacetonates. In the first two groups its values mostly lie above the enthalpies. On r²SCAN+rVV10's structures the four shares were 4, 8, 50 and 52% in HSE06-D3(BJ); 11, 10, 39 and 46% in rev-vdW-DF2; 43, 42, 41 and 53% in RPBE; 4, 5, 35 and 24% in ωB97M-V.", "Energies are electronic ones, extrapolated to no smearing, with no zero-point, thermal or entropy terms and no spin–orbit coupling. They hold for this slab and coverage, and the slab's size wasn't varied for this case.", "These are differences between minima. No barrier was calculated, nor any decomposition of the ligands, and each gas is the one written molecule, though some would condense or form larger ones."], "doubts": ["Some of these results are doubtful; see the notes after them."], "values": [{"quantity": "energy to take up the last ligand from its acid", "definition": "[the surface with 3 acac on its Ti atom and 3 F fewer] + Hacac → [the surface with 4 acac on its Ti atom and 4 F fewer] + HF", "eV": {"HSE06-D3(BJ)": 0.7, "rev-vdW-DF2": 0.74, "RPBE": 2.36, "ωB97M-V": 0.49}}, {"quantity": "energy for the atom to leave with its ligands", "definition": "[the surface with 4 acac on its Ti atom and 4 F fewer] → [the surface without its Ti atom and 4 F] + Ti(acac)₄", "eV": {"r²SCAN+rVV10": 3.67, "HSE06-D3(BJ)": 4.0, "rev-vdW-DF2": 2.96, "ωB97M-V": 3.89}}, {"quantity": "energy for the atom to leave as its plain halide", "definition": "[the starting surface] → [the surface without its Ti atom and 4 F] + TiF₄", "eV": {"r²SCAN+rVV10": 3.5, "HSE06-D3(BJ)": 3.53, "rev-vdW-DF2": 2.78, "RPBE": 1.11, "ωB97M-V": 3.47}, "agreement": "The 4 methods with dispersion agree on the sign, and span 0.75 eV, or 21% of r²SCAN+rVV10's value. RPBE, without dispersion, has the same sign as r²SCAN+rVV10."}, {"quantity": "energy of the whole removal from this site", "definition": "[the starting surface] + 4 Hacac → [the surface without its Ti atom and 4 F] + Ti(acac)₄ + 4 HF", "eV": {"r²SCAN+rVV10": 4.97, "HSE06-D3(BJ)": 5.21, "rev-vdW-DF2": 4.5, "RPBE": 4.38, "ωB97M-V": 4.88}, "agreement": "The 4 methods with dispersion agree on the sign, and span 0.71 eV, or 14% of r²SCAN+rVV10's value. RPBE, without dispersion, has the same sign as r²SCAN+rVV10."}, {"quantity": "energy to take up the last ligand from another reagent", "definition": "[the surface with 3 acac on its Ti atom and 3 F fewer] + Sn(acac)₂ → [the surface with 4 acac on its Ti atom and 4 F fewer] + SnF(acac)", "eV": {"HSE06-D3(BJ)": 0.47, "rev-vdW-DF2": 0.48, "RPBE": 1.79, "ωB97M-V": 0.34}}, {"quantity": "energy of the whole removal from this site by that reagent", "definition": "[the starting surface] + 4 Sn(acac)₂ → [the surface without its Ti atom and 4 F] + Ti(acac)₄ + 4 SnF(acac)", "eV": {"r²SCAN+rVV10": 4.06, "HSE06-D3(BJ)": 4.29, "rev-vdW-DF2": 3.45, "RPBE": 2.11, "ωB97M-V": 4.29}, "agreement": "The 4 methods with dispersion agree on the sign, and span 0.84 eV, or 21% of r²SCAN+rVV10's value. RPBE, without dispersion, has the same sign as r²SCAN+rVV10."}], "notes": ["In the search for the surface with 3 acac on its Ti atom and 3 F fewer, the learned potential met a form 0.11 eV below the given one, in which a ligand was no longer bonded to the reacting atom, and which DFT didn't calculate. That form was passed over, so the state may be metastable.", "With 3 acac, 1 of the surface's own O has changed site. That state's energy includes this, on which the methods can differ much.", "With 3 acac, the Ti atom has moved 2.8 Å from its site, and is already partly removed.", "With 4 acac, 1 of the surface's own O has changed site. That state's energy includes this, on which the methods can differ much.", "With 4 acac, the Ti atom has moved 3.0 Å from its site, and is already partly removed.", "Around the vacancy, 1 of the surface's own O has changed site. That state's energy includes this, on which the methods can differ much."], "states": {"about": "All of these are r²SCAN+rVV10's, unless a key names another method. An atom's number is its place in the cell, and a bonded neighbour is any atom within about 1.3 times the sum of the covalent radii. A slab's gap and edges are those of the whole thin slab at its k-points, surface states and underside included, so they aren't the material's own. Those points omit Γ, so they can overstate even the slab's gap, and serve only to compare states. Where a molecule has no bound empty level, its LUMO is a state of its box. The dipole is the whole cell's, and is positive where its positive end is on top. Numbers differ from state to state. Positions are those of the reacting atom, its ligands and their bonded neighbours, or of the atoms around a vacancy, with the vacuum along +z.", "each": [{"state": "the starting surface", "formula": "Ti₄₈O₈₄F₂₄", "bonded_neighbours_Å": {"Ti144": "F156 1.75, F150 1.99, O138 1.93, O137 1.93, O131 1.97, O118 2.07"}, "bonds_that_tie_it_to_the_surface_Å": {"Ti144": [1.93, 1.93, 1.97, 1.99, 2.07]}, "bader_charges_e": {"Ti144": 2.42}, "gap_eV": {"r²SCAN+rVV10": 2.98, "HSE06-D3(BJ)": 4.13}, "band_edges_from_the_vacuum_eV": {"r²SCAN+rVV10": {"highest_filled": -9.61, "lowest_empty": -6.63}, "HSE06-D3(BJ)": {"highest_filled": -10.48, "lowest_empty": -6.35}}, "dipole_e_Å": -0.02, "positions_Å": "O118 7.54 7.32 17.61; O131 7.54 4.38 18.50; O137 9.43 5.88 19.04; O138 5.65 5.88 19.03; Ti144 7.54 6.17 19.33; F150 7.54 8.07 19.91; F156 7.54 5.75 21.02"}, {"state": "the surface with 3 acac on its Ti atom and 3 F fewer", "formula": "Ti₄₈C₁₅H₂₁O₉₀F₂₁", "other_starts_relaxed_by_dft_lie_higher_by_eV": [0.07, 0.15, 0.37, 0.37, 0.42, 0.52], "bonded_neighbours_Å": {"Ti144": "O137 1.74, O154 1.87, O182 1.89, O174 1.90, O168 2.12"}, "bonds_that_tie_it_to_the_surface_Å": {"Ti144": [1.74]}, "ligands'_bonds_to_metal_atoms_Å": ["acac: O154–Ti144 1.87, O160–Ti140 2.00", "acac: O168–Ti144 2.12, O174–Ti144 1.90", "acac: O182–Ti144 1.89, O188–Ti143 1.99"], "rise_from_its_starting_place_Å": 2.39, "bader_charges_e": {"Ti144": 2.33, "O154": -1.19, "O160": -1.24, "O168": -1.24, "O174": -1.18, "O182": -1.23, "O188": -1.21, "sum over the ligands": -1.58}, "gap_eV": {"r²SCAN+rVV10": 2.51, "HSE06-D3(BJ)": 3.34}, "dipole_e_Å": 2.31}, {"state": "the surface with 4 acac on its Ti atom and 4 F fewer", "formula": "Ti₄₈C₂₀H₂₈O₉₂F₂₀", "other_starts_relaxed_by_dft_lie_higher_by_eV": [0.33, 0.33, 0.59, 0.61, 0.62, 0.77], "bonded_neighbours_Å": {"Ti144": "O137 1.81, O153 1.93, O173 1.95, O187 1.96, O195 1.97, O167 2.16"}, "bonds_that_tie_it_to_the_surface_Å": {"Ti144": [1.81]}, "ligands'_bonds_to_metal_atoms_Å": ["acac: O153–Ti144 1.93, O159–Ti140 1.96", "acac: O167–Ti144 2.16, O173–Ti144 1.95", "acac: O181–Ti141 2.00, O187–Ti144 1.96", "acac: O195–Ti144 1.97, O201–Ti143 1.98"], "rise_from_its_starting_place_Å": 2.62, "bader_charges_e": {"Ti144": 2.38, "O153": -1.19, "O159": -1.23, "O167": -1.24, "O173": -1.19, "O181": -1.2, "O187": -1.21, "O195": -1.23, "O201": -1.2, "sum over the ligands": -2.22}, "gap_eV": {"r²SCAN+rVV10": 2.19, "HSE06-D3(BJ)": 3.02}, "band_edges_from_the_vacuum_eV": {"r²SCAN+rVV10": {"highest_filled": -5.13, "lowest_empty": -2.94}, "HSE06-D3(BJ)": {"highest_filled": -5.57, "lowest_empty": -2.56}}, "dipole_e_Å": 2.35, "positions_Å": "O137 7.54 8.17 20.27; Ti140 3.89 6.16 19.20; Ti141 11.41 6.20 19.16; Ti143 9.40 11.30 19.18; Ti144 7.26 7.57 21.95; O153 6.55 5.85 21.44; C154 6.39 4.71 21.99; C155 7.60 3.88 22.25; C156 5.13 4.22 22.36; C157 3.91 4.75 21.95; C158 2.65 4.20 22.53; O159 3.80 5.70 21.11; H160 7.90 4.01 23.29; H161 7.37 2.82 22.08; H162 8.41 4.20 21.61; H163 5.11 3.28 22.90; H164 2.76 3.16 22.83; H165 2.39 4.78 23.43; H166 1.83 4.29 21.83; O167 6.57 6.80 23.85; C168 5.50 6.97 24.50; C169 5.29 6.08 25.69; C170 4.55 7.95 24.18; C171 4.68 8.73 23.03; C172 3.74 9.85 22.77; O173 5.58 8.54 22.15; H174 6.13 6.19 26.39; H175 5.29 5.04 25.35; H176 4.36 6.29 26.22; H177 3.71 8.12 24.84; H178 3.34 9.77 21.76; H179 4.31 10.79 22.77; H180 2.93 9.90 23.49; O181 11.24 6.00 21.15; C182 11.69 6.63 22.15; C183 12.87 7.52 22.06; C184 11.05 6.55 23.40; C185 9.67 6.57 23.56; C186 9.14 6.60 24.97; O187 8.87 6.64 22.57; H188 12.51 8.55 22.10; H189 13.44 7.39 21.15; H190 13.52 7.36 22.92; H191 11.65 6.75 24.28; H192 8.42 5.79 25.10; H193 8.60 7.52 25.16; H194 9.95 6.49 25.69; O195 8.12 9.14 22.78; C196 8.27 10.08 23.60; C197 7.38 10.12 24.81; C198 9.21 11.10 23.42; C199 9.84 11.46 22.22; C200 10.84 12.58 22.27; O201 9.55 10.90 21.11; H202 7.17 9.12 25.18; H203 7.79 10.75 25.60; H204 6.42 10.55 24.50; H205 9.41 11.75 24.27; H206 11.48 12.45 23.14; H207 11.45 12.61 21.37; H208 10.33 13.53 22.37"}, {"state": "Hacac", "formula": "C₅H₈O₂", "bonded_neighbours_Å": {"H1": "O8 1.03"}, "bader_charges_e": {"H1": 0.65, "O8": -1.2}}, {"state": "HF", "formula": "HF", "bonded_neighbours_Å": {"H1": "F2 0.92"}, "bader_charges_e": {"H1": 0.72, "F2": -0.72}}, {"state": "the surface without its Ti atom and 4 F", "formula": "Ti₄₇O₈₄F₂₀", "other_starts_relaxed_by_dft_lie_higher_by_eV": [0.09, 0.11, 0.27], "bonded_neighbours_Å": {"F151": "Ti123 1.98, Ti141 2.00", "O138": "Ti121 1.79, Ti140 1.85", "O118": "Ti124 1.79, Ti108 1.86", "O131": "Ti123 1.77, Ti121 1.84", "Ti123": "O131 1.77, O111 1.88, O115 1.97, O130 2.08, F151 1.98, F147 1.98", "Ti124": "O114 1.78, O118 1.79, O129 1.93, O127 1.93, O135 2.14", "Ti140": "O120 1.80, O137 1.84, O138 1.85, O134 1.94, O128 2.07", "Ti141": "F148 1.76, F151 2.00, F144 2.04, O134 1.86, O130 1.89, O117 2.06"}, "gap_eV": {"r²SCAN+rVV10": 2.94, "HSE06-D3(BJ)": 4.1}, "dipole_e_Å": 0.5, "positions_Å": "O118 18.85 7.41 17.59; Ti123 9.31 3.95 18.30; Ti124 18.87 9.12 18.12; O131 7.54 3.99 18.49; O138 16.89 5.73 19.19; Ti140 15.12 6.24 19.05; Ti141 11.41 6.06 19.31; F151 9.44 5.80 19.01"}, {"state": "Ti(acac)₄", "formula": "TiC₂₀H₂₈O₈", "other_starts_relaxed_by_dft_lie_higher_by_eV": [0.04], "bonded_neighbours_Å": {"Ti1": "8 O at 2.03 to 2.15"}, "bader_charges_e": {"Ti1": 2.38, "O2": -1.18, "O8": -1.19, "O16": -1.19, "O22": -1.19, "O30": -1.19, "O36": -1.19, "O44": -1.19, "O50": -1.19}, "homo_lumo_gap_eV": {"r²SCAN+rVV10": 2.6, "HSE06-D3(BJ)": 3.48}, "positions_Å": "Ti1 10.62 11.36 10.49; O2 8.88 11.27 11.53; C3 8.20 12.11 12.20; C4 6.85 11.62 12.63; C5 8.63 13.39 12.55; C6 9.89 13.89 12.17; C7 10.32 15.25 12.64; O8 10.72 13.28 11.46; H9 6.97 10.68 13.18; H10 6.33 12.35 13.26; H11 6.26 11.41 11.74; H12 7.98 14.01 13.15; H13 9.55 15.75 13.23; H14 11.22 15.15 13.24; H15 10.57 15.87 11.78; O16 11.92 12.51 9.43; C17 11.80 13.57 8.74; C18 13.11 14.18 8.31; C19 10.60 14.17 8.38; C20 9.36 13.64 8.75; C21 8.09 14.29 8.26; O22 9.20 12.63 9.49; H23 13.67 14.46 9.20; H24 12.97 15.05 7.67; H25 13.70 13.43 7.78; H26 10.62 15.05 7.75; H27 7.47 14.55 9.12; H28 7.52 13.56 7.67; H29 8.28 15.17 7.66; O30 12.37 10.22 10.00; C31 13.14 9.52 10.70; C32 14.15 8.71 9.94; C33 13.11 9.46 12.10; C34 12.29 10.31 12.84; C35 12.34 10.32 14.34; O36 11.47 11.14 12.32; H37 13.63 8.05 9.25; H38 14.77 9.38 9.34; H39 14.79 8.12 10.59; H40 13.81 8.83 12.63; H41 13.09 9.64 14.73; H42 12.54 11.33 14.68; H43 11.35 10.05 14.72; O44 10.19 10.57 8.66; C45 10.21 9.40 8.17; C46 10.18 9.34 6.67; C47 10.22 8.23 8.92; C48 10.15 8.27 10.32; C49 10.01 6.99 11.11; O50 10.19 9.33 11.00; H51 9.32 9.91 6.31; H52 10.14 8.32 6.29; H53 11.07 9.84 6.28; H54 10.18 7.28 8.42; H55 9.09 7.04 11.70; H56 10.84 6.92 11.81; H57 9.98 6.11 10.47"}, {"state": "TiF₄", "formula": "TiF₄", "bonded_neighbours_Å": {"Ti1": "F4 1.75, F5 1.75, F3 1.75, F2 1.75"}, "bader_charges_e": {"Ti1": 2.42, "F5": -0.61}}, {"state": "Sn(acac)₂", "formula": "SnC₁₀H₁₄O₄", "bonded_neighbours_Å": {"Sn1": "O8 2.15, O22 2.15, O2 2.26, O16 2.26"}, "bader_charges_e": {"Sn1": 1.45, "O22": -1.25}}, {"state": "SnF(acac)", "formula": "SnC₅H₇O₂F", "bonded_neighbours_Å": {"Sn1": "F2 1.96, O9 2.13, O3 2.13"}, "bader_charges_e": {"Sn1": 1.44, "F2": -0.76, "O9": -1.25}}]}, "notes_on_the_results": {"doubts": ["In the surface with 3 acac on its Ti atom and 3 F fewer the ligands come within 2.4 Å of their periodic images, so its energy is that of a crowded layer.", "In the surface with 4 acac on its Ti atom and 4 F fewer the ligands come within 2.3 Å of their periodic images, so its energy is that of a crowded layer."]}, "run_times": ["r²SCAN+rVV10 relaxation in our DFT code, with the learned potential PET-MAD choosing the steps, 23 runs (151 to 208 atoms): 128 to 1,810 s each on 16 vCPUs (AMD EPYC, AMD EPYC 9755, Intel Xeon, Intel Xeon 6975P-C).", "r²SCAN+rVV10 single point in our DFT code, with a search for lower electronic states, 23 runs (151 to 208 atoms): 358 to 4,891 s each on 16 vCPUs (AMD EPYC, AMD EPYC 9755, Intel Xeon).", "search for low forms with the learned potential PET-MAD and D3(BJ), 11 runs (151 to 208 atoms): 2,053 to 9,066 s each on 16 vCPUs (AMD EPYC, Intel Xeon).", "search for low forms with the learned potential PET-MAD and D3(BJ) (156 atoms): 3,564 s on 32 vCPUs (AMD EPYC).", "rev-vdW-DF2 single point in our DFT code, with a search for lower electronic states, 5 runs (151 to 208 atoms): 239 to 640 s each on 16 vCPUs (AMD EPYC 9755, Intel Xeon).", "RPBE single point in our DFT code, with a search for lower electronic states, 5 runs (151 to 208 atoms): 280 to 518 s each on 16 vCPUs (AMD EPYC, AMD EPYC 9755).", "HSE06-D3(BJ) single point in our DFT code, with a search for lower electronic states (156 atoms): 48 s on one H200.", "ωB97M-V single point in our DFT code, with a search for lower electronic states (156 atoms): 125 s on one H200.", "HSE06-D3(BJ) single point in our DFT code, with a search for lower electronic states, 4 runs (151 to 208 atoms): 55 to 57 s each on one H100.", "ωB97M-V single point in our DFT code, with a search for lower electronic states, 4 runs (151 to 208 atoms): 136 to 194 s each on one H100.", "search for a molecule's low forms with the learned potential OrbMol-v2, 6 runs (2 to 57 atoms): 13 to 932 s each on 8 vCPUs (AMD EPYC, Intel Xeon).", "r²SCAN+rVV10 relaxation of a molecule in our DFT code, with the learned potential OrbMol-v2 choosing the steps, 7 runs (2 to 57 atoms): 12 to 3,003 s each on 16 vCPUs (AMD EPYC).", "r²SCAN+rVV10 single point of a molecule in our DFT code, with a search for lower electronic states, 4 runs (2 to 16 atoms): 32 to 60 s each on 8 vCPUs (AMD EPYC).", "rev-vdW-DF2 single point of a molecule in our DFT code, with a search for lower electronic states, 4 runs (2 to 16 atoms): 18 to 34 s each on 8 vCPUs (AMD EPYC).", "RPBE single point of a molecule in our DFT code, with a search for lower electronic states, 4 runs (2 to 16 atoms): 9 to 20 s each on 8 vCPUs (AMD EPYC).", "HSE06-D3(BJ) single point of a molecule in our DFT code, with a search for lower electronic states, 4 runs (5 to 29 atoms): 11 to 19 s each on one H200.", "ωB97M-V single point of a molecule in our DFT code, with a search for lower electronic states, 5 runs (5 to 57 atoms): 10 to 42 s each on one H200.", "HSE06-D3(BJ) single point of a molecule in our DFT code, with a search for lower electronic states (2 atoms): 19 s on 8 vCPUs (AMD EPYC).", "ωB97M-V single point of a molecule in our DFT code, with a search for lower electronic states (2 atoms): 66 s on 8 vCPUs (AMD EPYC).", "r²SCAN+rVV10 single point of a molecule in our DFT code, with a search for lower electronic states, 3 runs (29 to 57 atoms): 47 to 143 s each on 16 vCPUs (AMD EPYC).", "rev-vdW-DF2 single point of a molecule in our DFT code, with a search for lower electronic states, 2 runs (29 to 57 atoms): 32 to 57 s each on 16 vCPUs (AMD EPYC).", "RPBE single point of a molecule in our DFT code, with a search for lower electronic states, 2 runs (29 to 57 atoms): 17 to 27 s each on 16 vCPUs (AMD EPYC).", "HSE06-D3(BJ) single point of a molecule in our DFT code, with a search for lower electronic states (57 atoms): 18 s on one H100."]}